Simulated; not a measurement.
{"property": "binding energies and charge levels of a defect pair", "host": "α-quartz SiO₂", "formula": "SiO2", "space_group": "P3_221", "defect": "an interstitial F next to an interstitial F", "symbol": "F_i–F_i", "method": "The defects' values and the gaps are calculated by DFT, and not measured. The main ones are the hybrid HSE06's, with PBE0's and r²SCAN's beside them where those were obtained. The program is the DFT code, a plane-wave PAW code, at 420 eV, with one mean-value k-point in each supercell. In every functional the cell is held at r²SCAN's lattice, and the host's sites and the distances between them are r²SCAN's. At each charge r²SCAN relaxed many starts in the small cell (sites, bonds made or broken, spins and random moves), and the best of those in the main cell. HSE06 then relaxed the best few at the charges that might be stable, with further starts where a carrier might settle on one atom. PBE0, whose gap is wider, relaxed HSE06's lowest states again. Charged cells have Kumagai and Oba's correction (Phys. Rev. B 89, 195205), by our own code, with the static permittivity. Band edges are the perfect crystal's in the same functional, a hybrid's from a coarse mesh plus r²SCAN's change to a fine one, and they aren't shifted to the measured gap. As a check of the size, r²SCAN's lowest structures were relaxed again in the large cell. There is no spin–orbit coupling, dispersion term or vibrational energy. Each run's spin is collinear and fixed. Open shells with no net spin were tried only on dangling bonds in a covalent crystal, or where some moments had turned over by themselves. Holes on separate anions were mostly tried only with parallel spins, so their net spin is undecided.", "known_error": "Against 60 measured levels of pairs, most of them in Si and none a deep one in an oxide, this method's HSE06 missed by 0.09 eV on average and by at most 0.42, so close levels or spins may be in the wrong order, and 14 of the 60 came out metastable or at or beyond a band's edge. Against 18 measured binding energies HSE06 missed by 0.21 eV on average and by at most 0.74, nearly always binding too strongly. Other functionals' values weren't checked against measurements. Levels in wide-gap oxides and nitrides are probably less sure, since they move with the share of exact exchange. The large cell moved about 95% of r²SCAN's levels and bindings by 0.09 eV or less, though it tends to move a layered host's further. Searching 61 defects again, with three times the random moves, found a lower state in HSE06 for 5 of them, by 0.2 to 0.5 eV, and at 7 of 183 stable charges.", "definitions": "The two parts are nearest neighbours of their kinds of site, and an interstitial lies beside its partner or on an atom beside it. A binding energy is the separate parts' energy less the pair's, so it's positive where they attract. At a fixed charge the parts share it in the cheapest way that their counted states allow, which may leave a hole (h⁺) or an electron (e⁻) to the crystal. At a given Fermi level each has its own stable charge, and electrons come and go at that level. A neutral defect is the lowest of its neutral state and its charged ones with their carriers given to the crystal, at the band's edge or self-trapped. Each charge has the lowest sites, shape and spin that were found for it, so a level may join states on unlike sites. Levels are thermodynamic. Stable charges, structures and unlabelled values are HSE06's. A level at or just beyond an edge is of a localised state, and may lie inside the real gap, above all where HSE06's is too narrow. Another functional's values are for the same charges, from its own valence band, and may lie outside its own gap. They're left out where no such state was obtained in it, or its lowest isn't counted. A state isn't counted if a carrier has over 30% of its weight spread on the far half of the atoms, so shallow, hydrogen-like levels are missing, and such a donor or acceptor shows as charged across the gap. Nor is one in which the host breaks down at an extreme charge, by joining its anions with more holes than the parts bring or by further atoms leaving their sites, though most that have a milder charge's shape do count, as do most pairs with v_O at +2. Such states weren't searched in full. A state's energy is its cell's less the perfect cell's, with its electrons exchanged at the valence band's top and no reservoir for its atoms. Its nearest atoms are in Å from its middle. An atom's moment is the spin in its share of the cell, which can be a neighbour's dangling bond's. A small v is a vacancy.", "notes_with_values_in_HSE06_unless_they_name_another_method": ["Some of these results are doubtful; see the notes after them."], "band_gap_eV": {"HSE06": 7.78, "PBE0": 8.55, "r2SCAN": 6.6}, "binding_energies": {"at_fixed_charge": [{"reaction": "F_i(0) + F_i(0) → F_i–F_i(0)", "binding_eV": {"HSE06": 2.23, "PBE0": 2.22, "r2SCAN": 1.9, "r2SCAN_in_the_large_cell": 2.07}}, {"reaction": "F_i(-1) + F_i(-1) → F_i–F_i(-2)", "binding_eV": {"HSE06": -0.39, "PBE0": -0.39, "r2SCAN": -0.34, "r2SCAN_in_the_large_cell": -0.29}}], "by_fermi_level_in_HSE06": [{"fermi_level": "the valence band's top", "reaction": "F_i(+1) + F_i(+1) + 2 e⁻ → F_i–F_i(0)", "doubt": "Undecided, since in HSE06 it would move by +0.8 eV with the rearranged states that aren't counted.", "binding_eV": {"HSE06": 0.46}}, {"fermi_level": "mid-gap", "reaction": "F_i(-1) + F_i(-1) → F_i–F_i(-2)", "binding_eV": {"HSE06": -0.39}}, {"fermi_level": "the conduction band's bottom", "reaction": "F_i(-1) + F_i(-1) → F_i–F_i(-2)", "binding_eV": {"HSE06": -0.39}}], "between_neutral_defects_in_HSE06": {"binding_eV": {"HSE06": 2.23}, "with_their_carriers_in_the_crystal": []}}, "stable_charges_in_HSE06": [0, -2], "charge_transition_levels": [{"transition": "(0/-2)", "above_valence_band_eV": {"HSE06": 3.36, "PBE0": 3.75, "r2SCAN": 2.42, "r2SCAN_in_the_large_cell": 2.48}, "below_conduction_band_in_HSE06_eV": 4.43}], "levels_of_metastable_charges_between": [{"transition": "(0/-1)", "above_valence_band_eV": {"HSE06": 3.66, "r2SCAN": 2.4}, "below_conduction_band_in_HSE06_eV": 4.12}, {"transition": "(-1/-2)", "above_valence_band_eV": {"HSE06": 3.05, "r2SCAN": 2.43}, "below_conduction_band_in_HSE06_eV": 4.73}], "parts_alone": {"F_i": {"stable_charges_in_HSE06": [1, 0, -1], "charge_transition_levels": [{"transition": "(+1/0)", "above_valence_band_eV": {"HSE06": 0.88, "PBE0": 1.27, "r2SCAN": -0.11, "r2SCAN_in_the_large_cell": -0.09}, "below_conduction_band_in_HSE06_eV": 6.9}, {"transition": "(0/-1)", "above_valence_band_eV": {"HSE06": 2.05, "PBE0": 2.44, "r2SCAN": 1.3, "r2SCAN_in_the_large_cell": 1.3}, "below_conduction_band_in_HSE06_eV": 5.74}]}}, "states": [{"method": "HSE06", "charge": 1, "stable_for_fermi_levels_eV": null, "net_spin_μB": 1, "structure": "One F lies between the sites, with 1 Si at 1.56 Å. One F lies between the sites, with 1 O at 1.32 Å. Those two atoms are 4.69 Å apart. Of the host's other atoms, these have drawn apart: Si–O from 1.61 to 2.58 Å. Its largest moments, in μB, are 0.63 on O, 0.15 on F and 0.12 on O.", "energy_eV": {"HSE06": -1610.032}, "of_which_Kumagai_Oba_correction_eV": 0.481}, {"method": "HSE06", "charge": 0, "stable_for_fermi_levels_eV": [0.0, 3.36], "net_spin_μB": 0, "structure": "One F lies between the sites, with 1 Si at 1.58 Å. One F lies 0.96 Å from a 2-fold site of O, with 1 Si at 1.58 Å. One O lies 0.86 Å from a 2-fold site of O, with 1 O at 1.45 Å and 1 Si at 1.65 Å. Of the host's other atoms, these have drawn apart: Si–O from 1.61 to 2.36 Å.", "energy_eV": {"HSE06": -1610.636}, "of_which_Kumagai_Oba_correction_eV": 0, "nearest_atoms": ["O -0.96 0.68 0.93", "F 0.98 -1.08 0.26", "F -0.01 0.40 -1.19", "O -2.00 0.57 1.93", "Si -0.43 -0.88 0.93", "Si 0.71 1.81 -1.26"], "next_state_found": {"method": "HSE06", "higher_by_eV": {"HSE06": 0.09}, "net_spin_μB": 0, "structure": "One F lies between the sites, with 1 Si at 1.58 Å. One F lies between the sites, with 1 Si at 1.58 Å. One O lies 0.83 Å from a 2-fold site of O, with 1 O at 1.44 Å and 1 Si at 1.65 Å. A 2-fold site of O is empty, 1.01 Å from the F, 1.38 Å from the F and 2.06 Å from the O. Of the host's other atoms, these have drawn apart: Si–O from 1.61 to 2.41 Å."}}, {"method": "HSE06", "charge": -1, "stable_for_fermi_levels_eV": null, "net_spin_μB": 1, "structure": "One F lies between the sites, with 1 Si at 1.70 Å. One F lies between the sites, with 1 Si at 1.65 Å. Those two atoms are 2.37 Å apart. Its largest moments, in μB, are 0.58 on O and 0.35 on O.", "energy_eV": {"HSE06": -1606.976}, "of_which_Kumagai_Oba_correction_eV": 0.276}, {"method": "HSE06", "charge": -2, "stable_for_fermi_levels_eV": [3.36, 7.78], "net_spin_μB": 0, "structure": "One F lies between the sites, with 1 Si at 1.71 Å. One F lies between the sites, with 1 Si at 1.71 Å. Those two atoms are 2.39 Å apart.", "energy_eV": {"HSE06": -1603.926}, "of_which_Kumagai_Oba_correction_eV": 1.265, "nearest_atoms": ["F 0.91 -0.53 0.56", "F -0.91 0.53 -0.56", "Si 0.61 1.07 0.01", "O -0.15 1.41 1.54", "O 1.29 0.61 -1.52"], "next_state_found": {"method": "HSE06", "higher_by_eV": {"HSE06": 0.31}, "net_spin_μB": 0, "structure": "One O lies between the sites, with 2 Si at 1.57 to 1.74 Å. One F lies between the sites, with 1 Si at 1.71 Å. One F lies between the sites, with 1 Si at 1.71 Å. A 2-fold site of O is empty, 1.08 Å from the O, 1.64 Å from the F and 1.53 Å from the F."}}], "search": {"charges_tried": [-4, -3, -2, -1, 0, 1, 2], "r2SCAN_relaxations_in_the_small_cell": 432, "r2SCAN_relaxations_in_the_main_cell": 46, "HSE06_relaxations": 24}, "host_crystal": {"lattice": "relaxed in r²SCAN", "primitive_cell_Å": ["4.9208 0.0000 0.0000", "-2.4604 4.2615 0.0000", "0.0000 0.0000 5.4165"], "atoms_Å": ["Si 2.3079 0.0000 3.6110", "Si -1.1539 1.9987 1.8055", "Si 1.3064 2.2628 0.0000", "O -1.0889 3.1153 2.9720", "O 0.3069 1.7608 1.1665", "O 0.7820 3.6469 4.7775", "O 3.2424 0.6146 2.4444", "O 1.3715 1.1462 4.2499", "O 2.7673 2.5007 0.6389"], "static_permittivity_in_r2SCAN_xx_yy_zz": [4.4, 4.4, 4.6], "supercells": {"small": {"atoms": 72, "nearest_image_Å": 10.1}, "main": {"atoms": 144, "nearest_image_Å": 13, "matrix": [[-2, 1, 0], [-2, -3, 0], [2, 1, 2]], "k_point": [0.23, -0.23, -0.25]}, "large": {"atoms": 288, "nearest_image_Å": 16.9}}}, "notes_on_the_results": {"notes_with_values_in_HSE06_unless_they_name_another_method": ["F_i–F_i(0) has more of the host's atoms off their sites than at -2, so its further carriers may be held by the rearranged host as much as by the defect.", "F_i–F_i(+1) has a state in which atoms of the host have joined or left their sites to take the further holes, which isn't counted. It would lie under the less positive charges for a Fermi level below 1.18 eV.", "F_i(+1) is metastable: in r²SCAN the same atoms are 0.52 eV lower as another defect, which isn't counted and wasn't itself searched. There: One O lies between the sites, with 1 O at 1.52 Å and 1 Si at 1.65 Å. One F lies 0.48 Å from a 2-fold site of O, with 2 Si at 1.69 to 1.83 Å. Those two atoms are 2.38 Å apart.", "F_i(+1) is metastable: in HSE06 the same atoms are 0.21 eV lower as another defect, which isn't counted and wasn't itself searched. There: One O lies between the sites, with 1 O at 1.45 Å and 1 Si at 1.62 Å. One F lies 0.62 Å from a 2-fold site of O, with 2 Si at 1.72 Å. Those two atoms are 2.37 Å apart. Of the host's other atoms, these have drawn apart: Si–O from 1.61 to 2.31 Å.", "In r²SCAN, at some Fermi levels, the atoms of F_i are lower as another defect of charge +1, which isn't counted. There: One O lies between the sites, with 1 O at 1.52 Å and 1 Si at 1.65 Å. One F lies 0.48 Å from a 2-fold site of O, with 2 Si at 1.69 to 1.83 Å. Those two atoms are 2.38 Å apart."]}, "run_times": ["search of many r²SCAN relaxations, four at a time, in the small cell, 9 runs (73 to 74 atoms): 566 to 1,354 s each on 16 vCPUs (AMD EPYC).", "r²SCAN relaxation, in the main cell, 47 runs: 29 to 335 s each on 8 vCPUs (AMD EPYC, Intel Xeon).", "HSE06 band edges, in the primitive cell (9 atoms): 14 s on 32 vCPUs (AMD EPYC).", "r²SCAN band edges, in the primitive cell, 2 runs (9 atoms): 5 to 16 s each on 32 vCPUs (AMD EPYC).", "HSE06 relaxation, in the main cell, 25 runs: 5 to 18 s each on one H100.", "r²SCAN relaxation, in the large cell: 27 s on 32 vCPUs (AMD EPYC).", "r²SCAN relaxation, in the large cell, 2 runs: 5 to 6 s each on one H100.", "PBE0 relaxation, in the main cell, 3 runs: 5 to 6 s each on one H100.", "PBE0 band edges, in the primitive cell (9 atoms): 12 s on 32 vCPUs (AMD EPYC)."]}